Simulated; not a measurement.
{"formula": "MgRhSb", "space_group": "Pnma", "property": "relaxed structure and formation energy", "method": {"name": "r²SCAN", "program": "dft", "known_error": "On compounds other than oxides and halides in our tests, it missed measured formation enthalpies by 0.06 eV per atom and volumes by 1.6% on average. Its competing phases and elements may have used any of our builds. Put on one zero, their energies agreed within 0.13 meV per atom in nine of ten, but about one magnetic run in fifty ended in another state."}, "notes": ["A learned potential took the relaxation's first steps, and DFT finished it. No distortion of lower symmetry was looked for, except any that an order of spins or orbitals brings, so the crystal may be unstable against one.", "The values with spin–orbit coupling rest on a further run, with no atom moved. All the others leave it out.", "The hull is built from a list of measured and predicted phases of these elements, in the same method. Most of those were relaxed by a learned potential and then loosely by DFT, which in a few left the potential's cell as it was.", "In our tests the cohesive energies of 22 transition metals missed by 0.4 eV per atom on average, and a compound carries its elements' errors in proportion.", "The states at the Fermi level are averaged over about 0.1 eV.", "The formation energy is relative to hcp Mg, fcc Rh and rhombohedral Sb."], "caution": "Some of these results are doubtful; see the notes after them.", "structure": {"cell": {"a": 7.042, "b": 4.532, "c": 7.279}, "sites": [["Mg", "4c", 0.0237, 0.25, 0.2064], ["Rh", "4c", 0.3605, 0.25, 0.9507], ["Sb", "4c", 0.2269, 0.25, 0.6107]], "relaxed_in": "r²SCAN", "before_relaxation": {"source": "a calculated one from the Alexandria database", "space_group": "Pnma", "cell": {"a": 7.014, "b": 4.637, "c": 7.296}, "sites": [["Mg", "4c", 0.0237, 0.25, 0.2006], ["Rh", "4c", 0.3542, 0.25, 0.9595], ["Sb", "4c", 0.2222, 0.25, 0.6168]]}}, "values": {"formation_energy_eV_per_atom": -0.518, "energy_above_hull_meV_per_atom": 88, "cohesive_energy_eV_per_atom": 3.75, "band_gap_eV": 0.0, "states_at_fermi_level_per_eV_per_atom": 0.54, "unenhanced_sommerfeld_coefficient_mJ_per_K2_per_mol_of_atoms": 1.27, "density_g_per_cm3": 7.12, "volume_Å3_per_atom": 19.36, "magnetic_order": "none", "formation_energy_with_spin_orbit_eV_per_atom": -0.513, "band_gap_with_spin_orbit_eV": 0.0, "states_at_fermi_level_with_spin_orbit_per_eV_per_atom": 0.54, "dimensions_of_bonding": 3, "is_polar": false, "nearest_neighbours_Å": {"Rh–Sb": 2.62, "Mg–Rh": 2.75}, "neighbours": {"Mg": "4 Rh (1 at 2.75, 2 at 2.99 and 1 at 3.01 Å) and 6 Sb at 2.95 to 3.27 Å", "Rh": "4 Sb (3 at 2.62 and 1 at 2.65 Å), 4 Mg (1 at 2.75, 2 at 2.99 and 1 at 3.01 Å) and 2 Rh at 3.08 Å", "Sb": "4 Rh (3 at 2.62 and 1 at 2.65 Å) and 6 Mg at 2.95 to 3.27 Å"}, "shortest_distances_of_other_pairs_Å": {"Mg–Mg": 3.58}, "lowest_mixture_of_other_formulas": [{"formula": "Mg2Rh3Sb2", "space_group": "R3m", "share_of_atoms": 0.729, "formation_energy_eV_per_atom": -0.64, "structure_is_by_analogy": true}, {"formula": "Mg3Sb2", "space_group": "Ia-3", "share_of_atoms": 0.208, "formation_energy_eV_per_atom": -0.517, "structure_is_from": "the Materials Project"}, {"formula": "RhSb2", "space_group": "P2_1/c", "share_of_atoms": 0.062, "formation_energy_eV_per_atom": -0.505, "structure_is_from": "the Materials Project"}], "energy_above_that_mixture_meV_per_atom": 88}, "notes_on_the_results": {"notes": ["Another structure of this formula, one from OQMD in space group F-43m, lies 57 meV per atom below the crystal. That structure has a formation energy of −0.575 eV per atom and 19.9 Å³ per atom, and is listed with 3 atoms in its primitive cell. On its own mesh of k-points, that structure's gap is zero in r²SCAN.", "The Mg₃Sb₂ in the mixture lies 21 meV per atom below its usual form, which is in space group P-3m1 (COD 1539534).", "No lower state came from starting with parallel or opposed spins."]}, "run_times": {"relaxation_and_ground_state": ["The learned potential PET-MAD, first guess at the structure, which DFT may not use (12 atoms): 16 s on 4 vCPUs (AMD EPYC).", "r²SCAN single point, 9 runs (12 atoms): from 10 s (144 k-points, light settings) to 43 s (144 k-points, spin-polarised, light settings) on 4 vCPUs (Intel Xeon), summing to 3.7 min.", "r²SCAN single point, 4 runs: from 9 s (12 atoms, 144 k-points, spin-polarised, light settings) to 21 s (24 atoms, 80 k-points, spin-polarised, light settings) on 16 vCPUs (Intel Xeon), summing to 58 s.", "r²SCAN relaxation (12 atoms, 160 k-points, 7 steps): 18 s on 16 vCPUs (Intel Xeon).", "r²SCAN single point with band energies (12 atoms, 192 k-points, bands at 198 k-points): 13 s on 16 vCPUs (Intel Xeon).", "r²SCAN single point with density of states (12 atoms, 108 k-points, 864-point k-mesh for the density of states): 10 s on 16 vCPUs (Intel Xeon).", "r²SCAN+SOC single point with density of states (12 atoms, 108 k-points, 864-point k-mesh for the density of states): 89 s on 16 vCPUs (Intel Xeon).", "Together these used 66 vCPU-minutes."]}}